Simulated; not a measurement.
{"formula": "Cu8Au2Si", "space_group": "C2/m", "property": "Bader charges", "method": {"name": "r²SCAN, with Bader's analysis of the density", "program": "our DFT code", "known_error": "In our tests on over 100 crystals, our DFT code's and VASP's mean charges of an element differed by 0.01 e in the median, and by about 0.3 e at most, in perchlorates, where our DFT code's match a calculation with all the electrons."}, "notes": ["Sites are numbered by element in the order of the structure's list, and are given only where an element's atoms differ by 0.05 e or more.", "A Bader charge is not an oxidation state: in a salt it's usually smaller, and in an alloy it also counts how the atoms share the space.", "Our own script averages the atoms' charges, and gives any maximum of the density on a bond between two like atoms of a non-metal or metalloid to those atoms.", "Electrons between the atoms, as in an electride, count as an atom's unless the density has a maximum there.", "The values leave out spin–orbit coupling."], "structure": {"cell": {"a": 13.297, "b": 3.739, "c": 5.863, "beta": 106.36}, "sites": [["Cu", "4i", 0.0836, 0, 0.4359], ["Cu", "4i", 0.17, 0, 0.9056], ["Cu", "4i", 0.368, 0, 0.8352], ["Cu", "4i", 0.4622, 0, 0.2719], ["Au", "4i", 0.2796, 0, 0.353], ["Si", "2a", 0, 0, 0]], "relaxed_in": "r²SCAN", "starting_structure": "a calculated one from the Alexandria database"}, "values": {"mean_charges_e": {"Cu": 0.12, "Au": -0.49, "Si": 0.06}, "charges_of_unlike_sites_e": {"Cu1": 0.12, "Cu2": 0.15, "Cu3": 0.13, "Cu4": 0.06}, "mean_basin_volumes_Å3": {"Cu": 11.3, "Au": 18.0, "Si": 13.4}}, "ground_state": {"method": "r²SCAN", "program": "our DFT code", "energy_above_hull_meV_per_atom": 32, "magnetic_order": "none"}, "run_times": {"this_property": ["Our DFT code, r²SCAN single point with Bader charges (11 atoms, 648 k-points): 21 s on 16 vCPUs (AMD EPYC)."]}}